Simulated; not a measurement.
{"formula": "BaCa3Ni", "space_group": "Pm-3m", "property": "magnetic ground state among collinear orders", "method": {"name": "r²SCAN", "program": "dft", "known_error": "On metals of V to Ni other than oxides and halides in our tests, it told rightly whether a magnet has a net moment or is an antiferromagnet in 82 of 96, made strong magnets' net moments 14% too large on average, and gave moments to 13 of 22 that have no magnetic order. Its competing phases and elements may have used any of our builds. Put on one zero, their energies agreed within 0.13 meV per atom in nine of ten, but about one magnetic run in fifty ended in another state."}, "notes": ["The moments are spins alone, and a site's is that within a sphere whose radius is about 0.4 of its atom's shortest bond.", "Moments that are too large can reverse the polarisation's sign, as they do in iron.", "In our tests r²SCAN made most magnetic metals' net moments too large, a few by over half. A weak moment can be several times too large, and even a large one may not be real."], "caution": "Some of these results are doubtful; see the notes after them.", "values": {"magnetic_order": "ferromagnetic", "kind_of_order_is_decided_in_this_method": true, "net_moment_μB_per_formula_unit": 0.42, "magnetisation_T": 0.026, "site_moments_μB": {"Ba": 0.15, "Ni": 0.36}, "spin_polarisation_at_fermi_level_percent": -34, "list_of_orders": [{"order": "parallel spins", "energy_meV_per_magnetic_atom": 0}, {"order": "spins opposed in 1/6 of the Ni–Ni pairs at 5.72 Å (0.2 μB on Ni)", "energy_meV_per_magnetic_atom": 66}, {"order": "no moments", "energy_meV_per_magnetic_atom": 90}]}, "structure": {"cell": {"a": 5.72}, "sites": [["Ba", "1a", 0, 0, 0], ["Ca", "3c", 0, 0.5, 0.5], ["Ni", "1b", 0.5, 0.5, 0.5]], "relaxed_in": "r²SCAN", "starting_structure": "a calculated one from the Alexandria database"}, "ground_state": {"method": "r²SCAN", "program": "dft", "energy_above_hull_meV_per_atom": 40}, "notes_on_the_results": {"notes": ["By their coarse meshes of k-points, the list's energies can be several meV off.", "The polarisation is averaged over about 0.1 eV, and is negative since it favours the minority spin.", "This is the lowest state found from six collinear starts. The list's distances and energies, per Ni, are from rougher runs with fewer k-points, on the structure relaxed from parallel spins. With the two compared states relaxed and with the full k-points, the best other state, which has no moments, lies 96 meV per Ni higher. An order that turns over less often, as with two layers up and two down, or unevenly, as with one spin in four, lies closer to parallel spins, at +66 meV per Ni in the rougher runs, but isn't counted as the best other state."]}}